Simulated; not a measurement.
{"film": "amorphous InGaZnO₄ (cooled at 270 K/ps)", "defect": "one added F", "series": "Added F atoms in amorphous InGaZnO₄ (cooled at 270 K/ps), from site to site", "method": "Plane-wave PAW DFT in our DFT code, at the one k-point (¼, ¼, ¼) and at the film's own fixed lattice. r²SCAN found the structures, with the middle of a smooth cutoff at 330 eV in the searches and then at 540 eV. HSE06, DD-PBE0 and HISS are single points at those structures, at 510 eV. DD-PBE0 has 1/ε∞ = 0.279 of exact exchange, by the film's calculated ε∞, and HISS is a double range-separated hybrid. An even number of electrons was relaxed without spin, and then tested for a lower magnetic state in r²SCAN, but not in the hybrids. \"HSE06, relaxed\" is no single point, but has each structure converged again in HSE06. At each charge DFT relaxed starting structures about the site. Where a first round of those gave a form of the wanted sort, with an even number of electrons, a learned potential proposed more. The lowest form of that sort was taken, which needn't be the lowest in the cell. Where hops were searched, it then settled, step by step, into any lower minimum that it reaches with its charge kept, either over less than 0.2 eV or, if that minimum is no hop away, by a way no higher than its lowest hop. The film wasn't annealed about it. Only the ion F⁻ was searched, between the film's atoms or in the place of an O that it pushes out. The first starts lay within about 3.5 Å of the chosen O, and were followed wherever they relaxed to. A formation energy has the Fermi level at the same method's conduction edge, counts F from ½F₂ at rest, and has Kumagai and Oba's correction for a charge's images. The edges are from a 2×2×2 mesh through Γ. Electrons that spread over more than a quarter of the atoms are the band's, and give no value. Atoms' charges and spins, lengths and harmonic wavenumbers are r²SCAN's, the last with all but the defect's own atoms held. A free energy adds the ideal gases, those atoms' modes and an O₂'s spin states, less the chosen O's three modes for each O of the film that those atoms include or replace, and no other change in the film's vibrations or edges. To see whether the glass itself had relaxed, each of r²SCAN's forms was undone and relaxed, which can miss a gain. A form one hop away wasn't, and may include one. It's the end of a hop that was recorded, and others may end lower. In, Ga and Zn count as bonded to O, F or N within 2.65, 2.35 and 2.5 Å, and to Cl within 0.35 more. Two anions are bonded within 2.1 Å, or 2.3 with Cl. A metal's count of O leaves out an added O₂. Its bond to O is broken or made if it passes that length by 0.15 Å on both sides. Coordinates are in Å from the middle of the defect's anions, or from the O that has most of a lone hole, as are a form's distances to the chosen site and to other forms. The film's change leaves out any atom that is added or taken out, with its bonds.", "film's_making": "The film is modelled by 8 cubic, periodic and stoichiometric cells of 168 atoms, with no surface and no hydrogen of their own. A learned potential cooled each from a melt, at 270 K/ps from 1,900 to 700 K, at no pressure. r²SCAN relaxed the cells to zero pressure, though a cube keeps a shear stress of about 1 GPa, and aged them: it put a vacancy (neutral, and +2) or a proton at each O, or a hydride beside each metal atom, relaxed, undid that and relaxed again, and kept any form that was over 0.04 eV lower with no O–O or metal–metal bond. A wider search can still find lower ones. A sputtered or ALD film isn't made so, and its structure may differ.", "known_errors": "At 30 sites of ten such defects in three compositions, r²SCAN's search was repeated with up to twice the starts and other random shakes. Of their 55 forms, 51 kept their energy within 0.05 eV. The other four differed by 0.3 to 0.5 eV (20 to 35% of r²SCAN's mean gap), two each way, so a search can miss a lower form. In cells four times as large, relaxed again in r²SCAN at the lower cutoff and with no new search, 55 formation energies moved by 0.13 eV, and 39 levels by 0.12 (root mean squares; both about 9% of that gap). Those of charged added O, of two holes and of two trapped electrons moved by up to 0.5. At the same structures, 16 r²SCAN levels differed in VASP by 0.04 eV, and 47 formation energies by 0.08 (root mean squares; 3 and 6% of that gap).", "lab_check": "No energy or level of this defect in an amorphous film was compared with a measurement, so those and their trends with composition are unchecked. In crystals, the enthalpies of making ZnF₂ and GaF₃ from their metals' oxides and F₂, with O₂ given off, were compared with measured ones, at 298 K and with r²SCAN's harmonic modes. HSE06's were 2.5% off (0.05 eV for each F; a root mean square), within our bar of 0.2 eV, r²SCAN's and DD-PBE0's 3%, and HISS's 6%. HSE06's gap of amorphous InGaZnO₄ is 21% under measured ones, and DD-PBE0's and HISS's are 8 to 9% over.", "cell": {"atoms": "In24 Ga24 Zn24 O96", "side_Å": 13.05, "film's_density_g/cm³": 5.75}, "site": "cell 2, site 146, an O that was chosen at random, apart from its cell's others", "cell's_gap_eV": {"r²SCAN": 1.41, "HSE06": 2.52, "DD-PBE0": 3.5, "HISS": 3.42, "HSE06, relaxed": 2.54}, "calculated_static_permittivity_in_the_correction": 12.3, "charges": [{"charge": "−1", "starting_structures": "45", "it_is": "a fluoride ion", "its_anions": [{"atom": "F", "its_metals_(and_how_many_O_each_has)": "In at 2.09 Å (5 O), Zn at 2.14 Å (4 O), In at 2.35 Å (4 O)", "Bader_charge_e": -0.8}], "from_the_chosen_site_Å": 2.79, "film's_change": {"furthest_move": "O by 0.45 Å", "bonds_broken": "1 In–O"}, "atoms_within_3.5_Å_xyz": "F 0.00 0.00 0.00; In -1.59 -1.02 0.89; Zn 0.97 1.33 -1.37; In 1.57 -1.62 -0.67; O 0.28 -2.50 0.72; O 1.66 2.08 0.22; O 1.42 -0.36 -2.26; O -2.49 0.95 0.91; O -1.00 2.24 -1.41; O -1.91 -2.22 -0.86; O 2.76 -1.02 0.98; Ga -2.16 2.47 0.00; O -1.43 -0.60 3.01; In 2.88 1.06 1.53; O 1.22 1.17 3.02", "its_own_atoms'_wavenumbers_cm⁻¹": [434, 273, 151], "formation_energy_eV": {"r²SCAN": -2.97, "HSE06": -2.92, "DD-PBE0": -3.38, "HISS": -3.49, "HSE06, relaxed": -2.95}, "of_which_the_images'_correction_in_r²SCAN_eV": 0.1, "to_add_for_a_free_energy_eV": {"against": "1 bar of F₂", "100 °C": 0.32, "250 °C": 0.44}}], "repeats": [{"method": "r²SCAN in VASP 6.6.1, with its usual PAW potentials (In_d, Ga_d, Zn, O and F), at 600 eV and at the same k-point and structures. Where a filled level lies within 0.5 eV of the conduction edge, the lower of a singlet and a triplet is taken. A charged cell's PBEsol start warns of BRMIX, as it begins from neutral atoms. The gases, the alignment, the gap and the edge are VASP's own, the last two from a run at Γ alone.", "cell's_gap_eV": 1.39, "formation_energy_by_charge_eV": {"−1": -2.99}}], "note_on_the_runs": "A run of rough relaxations has up to four, with the time of all and the steps of the longest.", "run_times": ["rough r²SCAN relaxations of a search, in our DFT code, 13 runs (168 to 169 atoms): 112 to 1,280 s each on 4 vCPUs (AMD EPYC, Intel Xeon).", "relaxations with a learned potential, and not DFT (169 atoms): 6 s on one shared H100.", "r²SCAN relaxation and single point, in our DFT code, 3 runs (168 to 169 atoms): 167 to 302 s each on 8 vCPUs (AMD EPYC).", "single points in HSE06, DD-PBE0, HISS, with the search for lower states, in our DFT code (169 atoms): 78 s on one H100.", "HSE06 relaxation and single point, in our DFT code (169 atoms): 41 s on one H100.", "r²SCAN force constants by finite differences, in our DFT code, 2 runs (168 to 169 atoms): 221 to 245 s each on 8 vCPUs (AMD EPYC).", "the molecule F₂ in each method, with its modes, in our DFT code (2 atoms): 166 s on 8 vCPUs (AMD EPYC).", "rough r²SCAN relaxations of a search, in our DFT code (168 atoms): 31 s on 8 vCPUs (AMD EPYC).", "single points in HSE06, DD-PBE0, HISS, with the search for lower states, in our DFT code (168 atoms): 40 s on one H200.", "HSE06 relaxation and single point, in our DFT code (168 atoms): 22 s on one H200.", "single points in r²SCAN, HSE06, DD-PBE0, HISS, with the search for lower states, in our DFT code (168 atoms): 123 s on one H200.", "single points in HSE06, with the search for lower states, in our DFT code (168 atoms): 35 s on one H200."]}